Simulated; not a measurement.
{"formula": "Cr2Am(P2O7)2", "space_group": "P-1", "property": "relaxed structure and formation energy", "method": {"name": "r²SCAN+U (U = 1 eV on Cr)", "program": "dft", "known_error": "On oxides and halides with a U in our tests, it missed measured formation enthalpies by 0.03 eV per atom and volumes by 1% on average."}, "notes": ["DFT took every step of the relaxation. No distortion of lower symmetry was looked for, except any that an order of spins or orbitals brings, so the crystal may be unstable against one.", "The values with spin–orbit coupling rest on a further run, with no atom moved and the spins started along c. All the others leave it out. With Pa to Cm we haven't tested the coupling's effect on the formation energy against measurement, and it can differ much between functionals and between programs.", "The hull is built from a list of measured and predicted phases of these elements, in the same method. Most of those were relaxed by a learned potential and then loosely by DFT, which in a few left the potential's cell as it was.", "The energies of the metals with a U, and of O₂, F₂ and Cl₂, each have a shift that is fitted to measured formation enthalpies.", "The density takes Am's mass number as 243.", "A label such as P1 counts that element's sites, in the structure's order.", "Our list of phases has no other structure of this formula, so none was compared.", "Nearly all the compounds of Am from which the hull is built are copies of like elements' compounds, so a missing competing phase is likelier than usual.", "A partly filled 5f shell has several states in r²SCAN, and a calculation can end in one that is up to 0.1 eV per atom above the lowest, with another gap and another ranking of the magnetic orders. In our tests against measurement, r²SCAN bound trivalent americium too weakly, by about 0.8 eV for each Am atom, and tetravalent by 0.4. So it can make americium divalent where it really isn't.", "The moments on americium are the spins alone, without the orbital moment. In trivalent americium, the usual kind, the orbital moment cancels the spin, so americium may really have no moment.", "Americium has no stable isotope, so this crystal is radioactive.", "Its gap is called direct or indirect in the zone of the magnetic cell, which is twice as large as the crystal's primitive cell and folds its bands. r²SCAN puts the filled 5f levels of americium too high and the empty ones too low, so the real gap may be much wider than r²SCAN's, as it was by 1.5 to 2 eV in our tests of three dioxides.", "Its band edges weren't searched for again with spin–orbit coupling, so its gap with that may be too wide. Its two gaps alone don't show whether spin–orbit coupling has inverted the bands.", "With spin–orbit coupling a gap in r²SCAN+U is usually too narrow, unless the bands are inverted, so it needn't be nearer the real one than the gap without.", "r²SCAN+U can choose the wrong magnetic order, or give one to a crystal that really has none."], "caution": "Some of these results are doubtful; see the notes after them.", "values": {"formation_energy_eV_per_atom": -2.592, "energy_above_hull_meV_per_atom": 25, "band_gap_eV": 0.44, "gap_is_direct": true, "least_direct_gap_eV": 0.44, "density_g_per_cm3": 4.33, "volume_Å3_per_atom": 12.68, "magnetic_order": "antiferromagnetic", "kind_of_order_is_decided_in_this_method": true, "net_moment_μB_per_formula_unit": 0.0, "formation_energy_with_spin_orbit_eV_per_atom": -2.58, "band_gap_with_spin_orbit_eV": 0.12, "dimensions_of_bonding": 3, "is_polar": false, "nearest_neighbours_Å": {"P–O": 1.49, "Cr–O": 1.95, "Am–O": 2.67}, "neighbours": {"Cr": "6 O at 1.95 to 2.01 Å [CrO₆ octahedron, angles 84 to 94°]", "Am": "10 O at 2.67 to 2.99 Å", "P1 and P2": "4 O at 1.49 to 1.61 Å", "O1, O2, O4, O5 and O6": "1 P at 1.51 to 1.54 Å, 1 Cr at 1.97 to 2.01 Å (P–O–Cr 126 to 137°) and 1 Am at 2.67 to 2.99 Å", "O3": "2 P at 1.60 and 1.61 Å (125° apart)", "O7": "1 P at 1.49 Å and 1 Cr at 1.95 Å (P–O–Cr 145°)"}, "shortest_distances_of_other_pairs_Å": {"Am–P": 3.3, "Cr–Am": 3.6}, "lowest_mixture_of_other_formulas": [{"formula": "Cr2P4O13", "space_group": "P2_1/c", "share_of_atoms": 0.362, "formation_energy_eV_per_atom": -2.445, "structure_is_from": "the Materials Project"}, {"formula": "CrPO4", "space_group": "Imma", "share_of_atoms": 0.343, "formation_energy_eV_per_atom": -2.47, "structure_is_from": "the Materials Project"}, {"formula": "AmPO4", "space_group": "P2_1/c", "share_of_atoms": 0.286, "formation_energy_eV_per_atom": -3.096, "structure_is_by_analogy": true}, {"formula": "P", "share_of_atoms": 0.009}], "energy_above_that_mixture_meV_per_atom": 25}, "structure": {"cell": {"a": 6.102, "b": 6.136, "c": 7.694, "alpha": 95.84, "beta": 102.16, "gamma": 106.31}, "sites": [["Cr", "2i", 0.3747, 0.6974, 0.2223], ["Am", "1a", 0, 0, 0], ["P", "2i", 0.179, 0.4565, 0.8045], ["P", "2i", 0.4739, 0.2493, 0.3346], ["O", "2i", 0.0724, 0.6979, 0.2735], ["O", "2i", 0.2059, 0.6446, 0.9607], ["O", "2i", 0.2627, 0.5891, 0.6499], ["O", "2i", 0.3012, 0.3643, 0.236], ["O", "2i", 0.3295, 0.2991, 0.8519], ["O", "2i", 0.4278, 0.0258, 0.2069], ["O", "2i", 0.4557, 0.2249, 0.5228]], "relaxed_in": "r²SCAN+U (U = 1 eV on Cr)", "before_relaxation": {"source": "a guess, made by putting other elements into another crystal's structure, with its cell estimated from like compounds, by learned potentials and a fit to DFT's volumes", "space_group": "P-1", "cell": {"a": 6.108, "b": 6.162, "c": 7.784, "alpha": 96.24, "beta": 102.17, "gamma": 106.1}, "sites": [["Cr", "2i", 0.371, 0.6912, 0.2241], ["Am", "1a", 0, 0, 0], ["P", "2i", 0.1826, 0.4611, 0.8077], ["P", "2i", 0.4711, 0.2457, 0.3322], ["O", "2i", 0.0678, 0.6904, 0.27], ["O", "2i", 0.2099, 0.644, 0.9662], ["O", "2i", 0.2675, 0.6019, 0.6611], ["O", "2i", 0.2995, 0.3578, 0.2307], ["O", "2i", 0.3322, 0.3026, 0.8481], ["O", "2i", 0.4165, 0.0162, 0.2109], ["O", "2i", 0.4617, 0.2364, 0.5215]]}}, "notes_on_the_results": {"notes": ["Through its 6 O, Cr shares a face with 1 Am, and corners with 2 Am and 6 P. Through its 10 O, Am shares faces with 2 Cr, edges with 4 P, and corners with 4 Cr and 2 P. Through its 4 O, P1 shares an edge with 1 Am, and corners with 3 Cr, 1 Am and 1 P (P–O–P 125°). Through its 4 O, P2 shares an edge with 1 Am, and corners with 3 Cr and 1 P (P–O–P 125°).", "The formation energy is relative to Cr's fitted energy, distorted double hcp Am (antiferromagnetic in r²SCAN, unlike the real metal), black P (measured enthalpies usually start from red P or else from white P, which lies higher) and O₂'s fitted energy.", "The relaxed crystal is itself among the listed phases, one built by analogy with a form of BaCr₂P₄O₁₄.", "Occupations of the d shells' natural orbitals, out of 1 for each spin, with U = 1 eV on Cr: Cr, majority 0.98 × 3, 0.29, 0.27 and minority 0.22, 0.21, 0.08 × 3.", "The electrons with a U may settle in several states, and this is the lowest that a search found in this cell."]}, "run_times": {"relaxation_and_ground_state": ["r²SCAN+U single point, 30 runs (spin-polarised): from 19 s (21 atoms, 45 k-points) to 3.1 min (42 atoms, 72 k-points) on 16 vCPUs, summing to 34 min.", "r²SCAN+U search for the lowest filling of the orbitals (21 atoms, 12 k-points, spin-polarised, light settings): 51 s on 4 vCPUs (AMD EPYC).", "r²SCAN+U search for the lowest filling of the orbitals (42 atoms, 8 k-points, spin-polarised, light settings): 10 s on 16 vCPUs (AMD EPYC).", "r²SCAN+U relaxation, 3 runs (72 k-points, spin-polarised): from 2.4 min to 5.7 min (both of those: 21 atoms, 7 steps) on 16 vCPUs, summing to 13 min.", "r²SCAN+U single point with band energies, 4 runs (42 atoms, spin-polarised): from 45 s (24 k-points, bands at 11 k-points) to 12 min (72 k-points, bands at 142 k-points) on 16 vCPUs, summing to 18 min.", "r²SCAN+U+SOC single point with band energies (42 atoms, 24 k-points, bands at 11 k-points): 6.5 min on 16 vCPUs (AMD EPYC).", "Together these used 19 vCPU-hours."]}}